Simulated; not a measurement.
{"formula": "Ti6Rh2N", "space_group": "P2_1/c", "property": "electric field gradients and quadrupole couplings", "method": {"name": "r²SCAN", "program": "dft", "known_error": "In our tests on 74 crystals, 83 quadrupole couplings of various elements lay typically 10% from the measured ones, and within 25% four times in five, though small ones can be far off."}, "notes": ["The gradients are for atoms at rest. Vzz is the tensor's principal value of largest size. A coupling is the size of eQVzz/h, for the isotope's tabulated quadrupole moment Q (Stone, IAEA, INDC(NDS)-0833, 2021). A site's number counts its element's sites in the structure's order."], "caution": "Some of these results are doubtful; see the notes after them.", "structure": {"cell": {"a": 5.749, "b": 5.738, "c": 9.926, "beta": 125.21}, "sites": [["Ti", "4e", 0.1704, 0.0043, 0.2483], ["Ti", "4e", 0.2767, 0.739, 0.0428], ["Ti", "4e", 0.3054, 0.2338, 0.0413], ["Rh", "4e", 0.2534, 0.0073, 0.7523], ["N", "2a", 0, 0, 0]], "relaxed_in": "r²SCAN", "starting_structure": "a guess, made by putting other elements into a known structure and scaling its cell"}, "values": {"sites": {"Ti1": {"Vzz_1e21_V_per_m2": -2.87, "asymmetry": 0.57, "isotope": "49Ti", "quadrupole_coupling_size_MHz": 17.1, "highest_NQR_line_MHz": 3.54}, "Ti2": {"Vzz_1e21_V_per_m2": -3.26, "asymmetry": 0.16, "isotope": "49Ti", "quadrupole_coupling_size_MHz": 19.5, "highest_NQR_line_MHz": 4.16}, "Ti3": {"Vzz_1e21_V_per_m2": -2.84, "asymmetry": 0.31, "isotope": "49Ti", "quadrupole_coupling_size_MHz": 17.0, "highest_NQR_line_MHz": 3.6}, "Rh": {"Vzz_1e21_V_per_m2": 3.99, "asymmetry": 0.34}, "N": {"Vzz_1e21_V_per_m2": -0.2, "asymmetry": 0.62, "Vzz_axis": "at 25° to its shortest bond (to Ti)", "isotope": "14N", "quadrupole_coupling_size_MHz": 0.099, "highest_NQR_line_MHz": 0.089}}}, "ground_state": {"method": "r²SCAN", "program": "dft", "energy_above_hull_meV_per_atom": 120, "magnetic_order": "none"}, "notes_on_the_results": {"notes": ["By Löwdin's projections, N's p orbital along the axis of Vzz holds 1.43 electrons, and the two across it 1.43 each on average. These counts move charge from anions to cations, so they compare only between sites with like neighbours, and to about 0.03 electron. In our tests an imbalance of under 0.2 electron followed the gradient poorly.", "At Ti1, Ti2, Ti3 and Rh, a coarser mesh of k-points may change the gradient by up to a quarter, or by 0.04 × 10²¹ V/m² where it is small.", "The remaining notes are on the crystal's structure and ground state.", "The crystal's relaxation moved far from the starting structure."]}, "run_times": {"this_property": ["r²SCAN single point with electric field gradients, 2 runs (18 atoms): 28 s (350 k-points) and 42 s (672 k-points) on 16 vCPUs.", "r²SCAN single point (18 atoms, 350 k-points): 36 s on 16 vCPUs (AMD EPYC).", "Together these used 28 vCPU-minutes."]}}